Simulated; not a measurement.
{"what": "Modifying a surface, as before an etch: added HBr, on a rearranged form of bare β-Ga₂O₃(010)", "coverage": "10 HBr molecules in the cell, which is 7.3 per nm², or 5 for each (1×1) cell of the unreconstructed face", "series": "The coverage changes, through 1, 4, 7, 10 and 14 in the cell.", "method": "Plane-wave PAW DFT in our DFT code, with a smooth cutoff centred on 570 eV, a Γ-centred 2×2 mesh, a dipole correction, and Gaussian smearing of 0.02 eV, extrapolated to zero. Slabs and gases were relaxed in r²SCAN+rVV10. RPBE, rev-vdW-DF2 and HSE06 are single points on the r²SCAN+rVV10 structures and lattice, and of those only rev-vdW-DF2 has dispersion. The cell keeps the untreated lattice, so a modified layer can be strained. Energies have no zero-point, thermal or spin–orbit terms, and none is a barrier. Each slab's energy had a search for lower electronic states, spin-polarised ones included (a lighter one in HSE06). Each gas is the lowest of a few shapes, in each functional's own lowest spin, which needn't be the measured ground state.", "starting_surface": "Ga₄₈O₇₂, over 137.4 Å². The slab was cut from the bulk crystal, with 6 planes, of which the lowest 2 are held. Its back is bare and relaxed. All that, and any count in its name, describes the surface as it was first made. A further search with nothing added, on learned potentials and then in DFT, found a rearranged form, which is the start here. Its energy against the first, in eV a cell, is -1.19 in r²SCAN+rVV10, -2.11 in RPBE and -1.30 in rev-vdW-DF2. Back bonds broken: 10 Ga–O. New ones: 14 Ga–O. Atoms other than H, N, O, S and halogens that lie over 1.2 Å from the first places that they best match: 4 Ga (up to 4.7 Å). Its top, from which heights count, lies 1.4 Å above the first form's. A real surface needn't have this form.", "search": "Basin hopping with short anneals, on the learned potentials PET-MAD-XS and PET-MAD-S (1.6), which have no spin, tried 16,796 structures, with the added atoms on the surface, in its bonds and beneath it. From the lowest, 200 more were tried on another learned potential. The lowest from a search that began on the surface as it was first made was a start and a candidate too. The lowest structures at a neighbouring coverage (after a further search) and with other added elements were also tried here, first on a learned potential. The structure shown was missed by this coverage's own search, and made from the lowest with another element in the added one's place. The surface's own atoms could move, but none was added or lost. A structure didn't count if a molecule had come off (but for a hydride that hydrogen bonds hold), if two like added atoms had bonded, if one lay among the held atoms, or if it stood over 6 Å above the starting top. DFT calculated 22 of them and relaxed 19, with PET-MAD-S choosing the optimiser's steps. The lowest in this cell needn't be the real surface's form, nor one that it can reach.", "known_errors": "This surface's values haven't been checked against measurements. On elemental metals, r²SCAN+rVV10 overbound 14 measured adatoms by a mean 12% of their bonds (0.41 eV), and RPBE erred by 5%. Against nine measured enthalpies of reactions among main-group gases, the bare electronic energies were off by a mean 2% (0.16 eV) in r²SCAN+rVV10, 8% in RPBE, 5% in rev-vdW-DF2 and 2% in HSE06. Against four of tungsten's fluorides, which also lack spin–orbit coupling, r²SCAN+rVV10 overbound by a mean 7% (0.9 eV). Removal energies haven't been checked against measurements, and aren't etch rates. They can jump by several eV between coverages, with how well the hole heals. Of about 1,600 whose remaining atoms another calculation also reached, a fifth were over 10% lower with the rest in its lowest known form. RPBE's removal energies can be far below the others'. In one test each on Si, TiN and HfO₂, relaxing the slabs in RPBE at its own volume raised them by 1, 5 and 19% (up to 0.65 eV), which closed under a fifth of that difference. A second search, twice as hard and from another seed, ended over 0.05 eV a cell above or below the first in 3 of 78 plain overlayers, and in 33 of 76 rebuilt layers. Those 33 differed by a median 3% of the mean reaction energy (0.04 eV), and four by over 10%. On the same structures and one k-point, VASP differed from our DFT code by a mean 0.7% in both 173 reaction energies (0.01 eV) and 100 removal energies (0.03 eV). Lower structures can still have been missed. A rebuilt layer's shift of levels depends on the structure that its search ended in, which all the methods share. In 76 such layers a second search moved it by a mean 22% (0.24 eV) in r²SCAN+rVV10, and by up to 2 eV, with a change of sign. It moved 78 plain overlayers' shifts by a mean 4%, and seven of those by 0.05 to 0.5 eV.", "lowest_structure_in_r²SCAN+rVV10": "Back bonds broken in the cell: 15. Added atoms that lie beneath a neighbour, other than H on N, O or a halogen: 1. Atoms other than H, N, O, S and halogens that lie over 1.2 Å from the starting places that they best match: 5 Ga (up to 5.0 Å; 1 lifted by over 1.5 Å, and at most 2.2). Still whole: 0 of the 10 HBr. New bonds among the surface's own atoms: 8 Ga–O. These changes count from the rearranged start. Of the back bonds of the surface as it was first made it breaks fewer (5), so some may only undo that rearrangement.", "reaction_energies_eV (negative is downhill)": [{"reaction": "HBr(g) → HBr(surface, split or whole)", "mean_from_the_starting_surface": {"r²SCAN+rVV10": -2.05, "RPBE": -1.16, "rev-vdW-DF2": -1.78, "HSE06": -1.7}, "methods_on_its_sign": "they agree", "mean_from_7_to_10_in_the_cell": {"r²SCAN+rVV10": -1.29, "RPBE": -0.77, "rev-vdW-DF2": -1.17, "HSE06": -1.11}}], "taking_off_an_atom": {"about": "The energy to take one atom of the surface into the gas, alone or with ligands from within 5 Å. PET-MAD-S ranked up to 12 unlike atoms that have enough within that reach, mostly with only their own and the nearest others, and DFT relaxed what the easiest of those left behind. That had no further search, so each value is an upper bound on its reaction's energy in this cell. A lone atom was taken from a modified site. Bonds and moves are net changes, since a like atom can drop into the hole. Only these products were tried.", "from_this_surface": [{"leaves_as": "GaBr₃(g)", "its_unpaired_electrons_in_r²SCAN+rVV10": 0, "energy_eV": {"r²SCAN+rVV10": 1.53, "RPBE": 0.02, "rev-vdW-DF2": 1.26, "HSE06": 0.7}, "methods_on_the_sign": "too near zero to tell", "bonds_cut": {"Ga–O": 1}, "its_ligands": "It had 3 of its 3 ligands already.", "atoms_tried": 7, "largest_move_of_the_rest_Å": 0.8, "with_the_rest_in_its_lowest_known_form": {"about": "Another calculation reached a lower structure of the remaining atoms, by taking GaBr₃ off the surface with added HBr (10 in the cell), in another structure of that surface. Getting there from this one may take several hops, which weren't calculated.", "energy_eV": {"r²SCAN+rVV10": 1.37, "RPBE": -0.3, "rev-vdW-DF2": 1.04, "HSE06": 0.55}}}, {"leaves_as": "H₂O(g)", "its_unpaired_electrons_in_r²SCAN+rVV10": 0, "energy_eV": {"r²SCAN+rVV10": 2.3, "RPBE": 1.23, "rev-vdW-DF2": 1.93, "HSE06": 1.97}, "methods_on_the_sign": "they agree", "bonds_cut": {"Ga–O": 2, "O–H": 1}, "net_bonds_gained_by_the_rest": {"Ga–O": 1, "Ga–Br": 2}, "its_ligands": "It had 1 of its 2 ligands, and took 1 from other atoms.", "atoms_tried": 12, "largest_move_of_the_rest_Å": 2.3}]}, "the_modified_layer": {"about": "All in r²SCAN+rVV10, as means over each group. For the surface's own atoms, two numbers are the values before and after the modification. Bonds are judged by distance. A back bond joins two of the starting surface's atoms, other than H and terminal groups, and counts as broken once it's 25% longer or another atom has gone into it. ICOHP (more negative for a stronger covalent bond, and not a bond energy) and the bond order ICOBI come from our DFT code's own, still provisional projection, and compare only between bonds of the same elements. Bader's charges are left out where their basins are in doubt. Löwdin's depend on the projection, and show only trends.", "added_atoms": [{"atoms": "9 Br, bonded to 1 Ga", "height_over_those_Å": 1.86, "Bader_charge_e": -0.52, "Löwdin_charge_e": -0.18, "Br–Ga": {"length_Å": 2.328, "range_Å": [2.27, 2.43], "ICOHP_eV": -6.25, "ICOBI": 0.88}}, {"atoms": "1 Br, bonded to 1 Ga, with at least one of those over 0.6 Å above it", "height_over_those_Å": -0.74, "Bader_charge_e": -0.56, "Löwdin_charge_e": -0.21, "Br–Ga": {"length_Å": 2.347, "ICOHP_eV": -5.61, "ICOBI": 0.79}}, {"atoms": "10 H, bonded to 1 O", "height_over_those_Å": 0.71, "Bader_charge_e": 0.61, "Löwdin_charge_e": 0.39, "H–O": {"length_Å": 0.977, "ICOHP_eV": -8.96, "ICOBI": 0.74}}], "lowest_and_highest_added_atom_over_the_starting_top_Å": [-2.38, 2.92], "mean_distance_to_the_nearest_like_added_atom_Å": {"H": 2.83, "Br": 3.64}, "the_surface's_atoms": [{"atoms": "7 Ga, bonded to 1 Br of the added atoms", "rise_Å": -0.05, "Bader_charge_e": [1.93, 1.84], "change_of_Löwdin_charge_e": -0.23, "back_bonds_an_atom": {"before": 4.4, "kept": 2.9, "broken": 1.6, "new": {"O": 0.6}}, "kept_back_bonds": {"to": "O", "length_Å": [1.961, 1.906], "ICOHP_eV": [-4.73, -5.15], "ICOBI": [0.508, 0.527]}}, {"atoms": "1 lifted Ga, bonded to 3 Br of the added atoms", "rise_Å": 2.18, "Bader_charge_e": [1.88, 1.52], "change_of_Löwdin_charge_e": -0.57, "back_bonds_an_atom": {"before": 4.0, "kept": 1.0, "broken": 3.0}, "kept_back_bonds": {"to": "O", "length_Å": [1.829, 1.962], "ICOHP_eV": [-6.73, -4.09], "ICOBI": [0.783, 0.432]}}, {"atoms": "10 O, bonded to 1 H of the added atoms", "rise_Å": -0.47, "Bader_charge_e": [-1.27, -1.29], "change_of_Löwdin_charge_e": 0.07, "back_bonds_an_atom": {"before": 2.6, "kept": 1.4, "broken": 1.2, "new": {"Ga": 0.6}}, "kept_back_bonds": {"to": "Ga", "length_Å": [1.902, 1.901], "ICOHP_eV": [-5.62, -5.27], "ICOBI": [0.605, 0.523]}}], "broken_back_bonds_in_the_cell": 15}, "levels_eV": {"about": "The edges are the highest filled and lowest empty levels on the mesh, from the vacuum over the top face. The whole slab's are often states of its untreated back, so the upper half's take only levels with a third or more of their weight above about the starting slab's middle, and can jump by 1 eV or more as a level crosses that share. They are a thin slab's, which may be surface states, and aren't the bulk's ionisation energy or electron affinity.", "edges": {"r²SCAN+rVV10": {"before": {"whole_slab": [-7.34, -5.38], "upper_half": [-7.34, -4.66]}, "after": {"whole_slab": [-7.46, -5.29], "upper_half": [-7.46, -4.12]}}, "HSE06": {"before": {"whole_slab": [-8.12, -5.04], "upper_half": [-8.12, -4.31]}, "after": {"whole_slab": [-7.98, -4.95], "upper_half": [-7.98, -3.79]}}}, "rise_of_the_vacuum_level_over_the_held_atoms'_potential": {"r²SCAN+rVV10": -0.02, "RPBE": 0.03, "rev-vdW-DF2": -0.11, "HSE06": -0.01}}, "other_structures": {"others_that_r²SCAN+rVV10_relaxed_to_within_0.01_to_0.2_eV_a_cell": 6, "some_with_other_sites_or_bonds (which needn't be the next lowest)": [{"r²SCAN+rVV10_energy_above_this_one_eV_a_cell": 0.02, "added_atoms": "10 Br bonded to 1 Ga; 10 H bonded to 1 O. Broken bonds of the surface's own: 15. New ones: 9."}, {"r²SCAN+rVV10_energy_above_this_one_eV_a_cell": 5.01, "added_atoms": "8 Br bonded to 1 Ga; 8 H bonded to 1 O; 2 Br bonded to 1 H; 2 H bonded to 1 Br. Broken bonds of the surface's own: 0."}]}, "structure": {"about": "Relaxed in r²SCAN+rVV10, in Cartesian Å, and without its 60 deepest atoms.", "cell": [[11.595, 0.0, 0.0], [-2.913, 11.854, 0.0], [0.0, 0.0, 27.0]], "added": ["Br -1.03 6.14 14.08", "Br -1.47 10.01 13.99", "Br 7.49 7.78 12.30", "Br 4.42 11.85 11.87", "Br 7.99 3.89 11.85", "Br 3.76 0.05 11.83", "Br 10.84 0.06 11.75", "Br 4.06 4.02 11.67", "Br 4.12 7.91 11.57", "H -0.56 7.09 11.18", "Br 0.02 5.07 10.68", "H 5.54 5.58 10.53", "H 6.26 2.14 10.51", "H 8.19 6.24 10.47", "H 8.35 10.05 10.47", "H 2.94 6.31 10.43", "H 0.28 10.43 10.40", "H 0.53 2.13 10.36", "H 2.64 9.36 10.36", "H -0.90 11.42 8.78"], "others": ["Ga -1.88 7.98 13.04", "O -0.96 7.98 11.31", "Ga 4.44 10.85 9.83", "Ga 4.21 1.06 9.81", "Ga 10.14 1.01 9.77", "O 5.87 6.01 9.71", "Ga -1.30 8.79 9.69", "O 8.69 5.93 9.69", "O 5.84 1.96 9.66", "O 8.66 9.65 9.63", "Ga 8.71 3.94 9.63", "O 2.80 9.96 9.61", "O 5.90 9.76 9.58", "Ga 5.51 7.92 9.58", "O 2.74 5.89 9.57", "Ga 3.03 3.98 9.54", "O 0.04 2.12 9.53", "O 0.00 10.06 9.52", "O 2.73 2.11 9.52", "O 8.66 2.02 9.48", "Ga -0.01 4.79 8.32", "O 4.28 0.07 8.22", "O 4.38 11.79 8.22", "Ga 5.80 4.86 8.22", "Ga 7.21 1.84 8.22", "Ga 7.27 9.94 8.22", "O 7.24 11.85 8.21", "O 7.34 3.86 8.21", "Ga 1.49 9.98 8.17", "O 7.02 7.94 8.16", "Ga 8.55 6.93 8.16", "O 9.93 4.06 8.15", "O -1.44 7.85 8.14", "Ga 1.41 1.92 8.14", "Ga 2.77 7.05 8.13", "O -1.47 11.85 8.11", "O 1.27 8.06 8.10", "O 1.61 3.91 8.09", "O 4.22 4.00 8.08", "O 4.40 7.87 8.07", "O 0.03 5.88 6.80", "O 5.96 1.93 6.73", "O 8.51 9.86 6.70", "O 5.84 5.89 6.70", "O 0.13 1.96 6.69", "Ga -0.08 7.80 6.69", "O 2.72 9.95 6.68", "Ga 10.14 1.03 6.66", "Ga 4.35 1.05 6.65", "O 0.07 9.81 6.65", "Ga 4.33 10.81 6.65", "O 8.58 5.93 6.65", "O 2.81 5.97 6.64", "O 5.89 9.79 6.64", "O 8.58 2.05 6.63", "O 2.78 2.08 6.60", "Ga -1.51 10.77 6.59", "Ga 8.80 4.03 6.59", "Ga 5.66 7.81 6.59", "Ga 2.98 4.07 6.56"]}, "run_times": ["r²SCAN+rVV10 relaxation of the starting surface in our DFT code, with other functionals' single points, 2 runs (120 atoms): 892 to 924 s each on 16 vCPUs (AMD EPYC, Intel Xeon 6975P-C).", "r²SCAN+rVV10 relaxations of a gas in our DFT code, with other functionals' single points, 3 runs (2 to 4 atoms): 138 to 800 s each on 8 vCPUs (AMD EPYC, Intel Xeon).", "relaxations with the treatment undone, on the learned potential PET-MAD-S (1.6): 24 s on 16 vCPUs (AMD EPYC 9755).", "HSE06 single points in our DFT code, from r²SCAN+rVV10's states (120 atoms): 2,570 s on 32 vCPUs (Intel Xeon).", "basin hopping on the learned potentials PET-MAD-XS and PET-MAD-S (1.6), 4 runs (140 atoms): 3,878 to 6,874 s each on 16 vCPUs (AMD EPYC, Intel Xeon).", "random changes to structures, with no calculation: 9 s on 4 vCPUs (AMD EPYC).", "relaxations with a learned potential, and not DFT, 3 runs (140 atoms): 2 to 36 s each on one shared H100.", "r²SCAN+rVV10 relaxations of a coverage's candidates in our DFT code, with other functionals' single points, 2 runs (140 atoms): 966 to 5,640 s each on 16 vCPUs (Intel Xeon, Intel Xeon 6975P-C).", "r²SCAN+rVV10 relaxations of the surfaces that products leave behind, in our DFT code, with other functionals' single points (136 atoms): 2,794 s on 16 vCPUs (AMD EPYC 9755).", "HSE06 single points in our DFT code, from r²SCAN+rVV10's states (140 atoms): 115 s on one H100."]}